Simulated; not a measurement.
{"formula": "LaEuIr2B2N2", "space_group": "P4mm", "property": "optical response and colour of a metal", "method": {"name": "r²SCAN", "program": "dft", "known_error": "In our tests on 21 metals, its reflectance near 633 nm missed the measured one by 4 percentage points in the median, but by 19 to 28 in copper, TiN and AuAl₂, and in an earlier test by 38 in VN."}, "notes": ["The spectrum is that of independent particles, without local fields or spin–orbit coupling. The free electrons' damping isn't calculated, but taken as 0.1 eV. The transitions between bands are smeared by 0.1 eV, and their lifetimes, which would smooth peaks and dips, are left out.", "A reflectance is a flat surface's at normal incidence, and the colour is that of its mirror reflection in daylight. They and ε are means over polarisations. The film is free-standing and has that mean ε, and the sunlight is AM1.5G. The sphere is far smaller than the wavelength, and a value for a range is a mean over photon energy.", "The lowest plasmon is taken as the first energy at which ε₁ rises through zero with an ε₂ under 2, or under 5 if that zero is sharp. The strongest peak of energy loss can lie far higher. Over 8 eV ε₁ often grazes zero, so the plasmon can be many eV wide, and another zero could have counted. Its energy hasn't been tested against measurement.", "The remaining notes are on the crystal's structure and ground state.", "r²SCAN puts Eu's filled 4f levels too high, which narrows the gap of a compound of divalent Eu or closes it, and its volume can be 5% too small. It also binds trivalent Eu too weakly, by about 0.6 eV for each Eu atom beyond its usual error, in our test against measurement.", "r²SCAN can choose the wrong magnetic order in a metal."], "caution": "The crystal's structure or ground state is in some doubt; see the notes after the results.", "values": {"unscreened_plasma_energy_of_free_electrons_eV": 3.47, "least_unscreened_plasma_energy_over_polarisations_eV": 1.86, "polarisation_of_plasmon_and_onset": "across c", "lowest_plasmon_eV": 15.07, "interband_onset_eV": null, "reflectance_percent": {"450 nm": 34, "550 nm": 43, "633 nm": 45, "650 nm": 45}, "permittivity_at_633_nm": {"ε1": 4.1, "ε2": 13}, "interband_ε2": {"0.5 eV": 32, "0.75 eV": 24, "1 eV": 17, "1.25 eV": 16, "1.5 eV": 12, "2 eV": 12, "3 eV": 8.4, "5 eV": 7.3}, "colour_CIELAB": {"L*": 71, "a*": -1, "b*": 11, "C*": 11}, "sunlight_absorbed_by_an_opaque_piece_percent": 53, "daylight_through_a_10_nm_film_percent": 38, "width_of_hyperbolic_range_eV": 0.0, "absorption_of_a_small_sphere_in_water_um2_per_um3": {"400 to 700 nm": 20, "700 to 1350 nm": 7.6}, "mean_interband_ε2_from_800_to_2500_nm": 19}, "structure": {"cell": {"a": 3.823, "c": 7.636}, "sites": [["La", "1a", 0, 0, 0], ["Eu", "1b", 0.5, 0.5, 0.3326], ["Ir", "2c", 0.5, 0, 0.6654], ["B", "1a", 0, 0, 0.5157], ["B", "1b", 0.5, 0.5, 0.8159], ["N", "1a", 0, 0, 0.3249], ["N", "1b", 0.5, 0.5, 0.0091]], "relaxed_in": "r²SCAN", "starting_structure": "a calculated one from the Open Quantum Materials Database"}, "ground_state": {"method": "r²SCAN", "program": "dft", "energy_above_hull_meV_per_atom": 0, "magnetic_order": "ferromagnetic", "kind_of_order_is_decided_in_this_method": false}, "notes_on_the_results": {"notes": ["The free electrons' plasma energy is 3.47 eV (4.0 across c and 1.9 along c). The plasmon is given for light polarised across c, where the crystal conducts best. That polarisation's ε₁ first rises through zero at 2.54 eV, but with an ε₂ of 6.8 that is too damped to count as a plasmon. The lowest zero that is sharp, or has little loss, is the plasmon at 15.07 eV.", "For light polarised across c, the ε₂ of the transitions between bands is already over 1 at 0.3 eV, the lowest energy that is looked at, so no onset is given. A clear window, in which it stays under 1 just above the plasmon, is looked for only where the plasmon lies under 5 eV.", "At 633 nm, by axis, ε is −0.76 + 12i across c and 14 + 14i along c. Depending on the polarisation, it reflects 46% across c and 43% along c, a contrast of 3 points.", "Between 0.5 and 5 eV, a small sphere of it in water absorbs with its most prominent peak at 2.57 eV, where its cross-section for each volume is 25 μm² per μm³ and ε is 0.20 + 6.6i for the polarisation that absorbs most. By 5 eV that cross-section has risen further, to 47. The sphere's plasmon needs ε₁ near −3.5 and a small ε₂.", "From 0.53 eV to 2.54 eV, ε₁ is negative for one polarisation and positive for another, and that is the widest of several such stretches. But to count as hyperbolic it has to be larger in size than ε₂ in both, and no such range is 0.05 eV wide. Within that stretch it comes nearest at 0.84 eV, where ε is −17 + 28i across c and 8.1 + 13i along c.", "These are the figures of the magnetic order that is given, and can change much with that order. The plasma energy and colour can be far off if the moments are false. r²SCAN misplaces the f levels of La and Eu, so the transitions from or to them are unreliable.", "The remaining notes are on the crystal's structure and ground state.", "The magnetic order is undecided, since the lowest states are too close to rank with confidence."]}, "run_times": {"this_property": ["r²SCAN single point with independent-particle optics (8 atoms, 800 k-points, 400-point k-mesh for the optics, 113 bands, k·p interpolation between the k-points, spin-polarised): 91 s on 4 vCPUs (AMD EPYC)."]}}